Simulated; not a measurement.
{"formula": "SrCa2PuSe4", "space_group": "P2/m", "property": "electric field gradients and quadrupole couplings", "method": {"name": "r²SCAN+rVV10", "program": "dft", "known_error": "In our tests on 74 crystals, none a known magnet or with a U, 83 quadrupole couplings lay typically 10% from the measured ones, but small ones can be far off, and in four salts with nearly degenerate d orbitals Fe's Mössbauer splittings were mostly 1.6 to 3 times too large."}, "notes": ["The gradients are for atoms at rest. Vzz is the tensor's principal value of largest size. A coupling is the size of eQVzz/h, for the isotope's tabulated quadrupole moment Q (Stone, IAEA, INDC(NDS)-0833, 2021). A site's number counts its element's sites in the structure's order.", "Spin–orbit coupling is left out, which can move the gradients at and beside Pu. In our tests it moved some heavy elements' by next to nothing, and Bi's in Bi₂Se₃ by over half.", "The gradients are those of the magnetic state, whose order, uneven filling of the orbitals or slight distortion can give a site a gradient or an asymmetry that the structure's symmetry forbids. Where it makes a site's atoms differ, the largest is given. An NQR line leaves out the hyperfine field of that order, which would split it.", "The remaining notes are on the crystal's structure and ground state.", "A partly filled 5f shell has several states in r²SCAN, and a calculation can end in one that is up to 0.1 eV per atom above the lowest, with another gap and another ranking of the magnetic orders. In our tests, r²SCAN's volumes for metals with moments on plutonium ran from 6% too small to 10% too large.", "The ground state's moments on plutonium are the spins alone, without the orbital moments that spin–orbit coupling brings. The real moments on plutonium, and their order, may be quite different, and in many such metals they vanish.", "DFT can miss strong correlation in the 5f bands of plutonium, so the real states at the Fermi level may be quite different.", "r²SCAN+rVV10 can give a metal moments that are too large, or that the real one lacks, and can choose the wrong order."], "caution": "Some of these results are doubtful; see the notes after them.", "structure": {"cell": {"a": 7.359, "b": 4.226, "c": 7.372, "beta": 109.41}, "sites": [["Sr", "1a", 0, 0, 0], ["Ca", "1e", 0.5, 0.5, 0], ["Ca", "1g", 0.5, 0, 0.5], ["Pu", "1f", 0, 0.5, 0.5], ["Se", "2m", 0.2564, 0, 0.7476], ["Se", "2n", 0.2606, 0.5, 0.2579]], "relaxed_in": "r²SCAN+rVV10", "starting_structure": "a calculated one from the Alexandria database"}, "values": {"sites": {"Sr": {"Vzz_1e21_V_per_m2": -0.56, "asymmetry": 0.38, "isotope": "87Sr", "quadrupole_coupling_size_MHz": 4.14, "highest_NQR_line_MHz": 0.681}, "Ca1": {"Vzz_1e21_V_per_m2": 0.27, "asymmetry": 0.36, "Vzz_axis": "at 27° to its shortest bond (to Se)", "isotope": "43Ca", "quadrupole_coupling_size_MHz": 0.263, "highest_NQR_line_MHz": 0.056}, "Ca2": {"Vzz_1e21_V_per_m2": -0.19, "asymmetry": 0.99, "isotope": "43Ca", "quadrupole_coupling_size_MHz": 0.192, "highest_NQR_line_MHz": 0.037}, "Pu": {"Vzz_1e21_V_per_m2": null}, "Se1": {"Vzz_1e21_V_per_m2": 0.67, "asymmetry": 0.77}, "Se2": {"Vzz_1e21_V_per_m2": 2.06, "asymmetry": 0.14}}}, "ground_state": {"method": "r²SCAN+rVV10", "program": "dft", "energy_above_hull_meV_per_atom": 46, "magnetic_order": "ferromagnetic"}, "notes_on_the_results": {"notes": ["In 10²¹ V/m², Vzz comes out as +22.4 (asymmetry 0.15) at Pu. That isn't given as a value, since the f shell may be partly filled, and this calculation can't be relied on for which of its orbitals are filled.", "At Sr, Se1 and Se2, a coarser mesh of k-points may change the gradient by up to a quarter, or by 0.04 × 10²¹ V/m² where it is small.", "Where the asymmetry is near 1, Vzz's sign and axis say little.", "The remaining notes are on the crystal's structure and ground state.", "Spin–orbit coupling takes the ground state's density of states at the Fermi level from 0.26 to 0.55 per eV per atom. So large a change may come from a sharp peak, and is then unreliable."]}, "run_times": {"this_property": ["r²SCAN+rVV10 single point with electric field gradients, 2 runs (8 atoms, spin-polarised): 4.8 min (864 k-points) and 5.2 min (1,760 k-points) on 16 vCPUs (Intel Xeon)."]}}